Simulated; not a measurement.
{"material": "Pm-3m AuZn(100) on P6₃/mmc Os(10-10)", "family": "joints between two conductors", "design": {"substrate": "Os", "film": "AuZn", "fit": 1}, "method": "One abrupt interface between two stoichiometric slabs in vacuum, at 0 K, with the film strained to the substrate. Indices are on the axes of each space group's standard setting. Each crystal was relaxed beforehand in r²SCAN+rVV10 in VASP. The learned potential PET-MAD ranked its faces and endings, and with D3 chose the arrangement, and but for magnetic metals and some other magnets set the film's thinning and inner displacements and each slab's far face, which DFT holds as they are. r²SCAN+rVV10 in our DFT code (PAW, 480 eV, dipole correction) relaxed up to 6 Å on each side of the interface, and the same atoms of each slab alone, for up to three pairs of endings. The values are those of the pair with the highest work of separation less the cost of its two cuts, which is the potential's less what the bare slabs gain in DFT.", "check_against_measurements": {"summary": "The works were compared with published values for 30 pairs. The 6 pairs of solid elements, whose values rest on estimated surface energies, were 0.27 J/m² off (root mean square), but the 24 of a metal on a carbide, nitride or boride, mostly measured as liquid drops and then raised by 28% (the median by which the solid metals' calculated surface energies exceed their liquids' measured surface tensions), were 1.3 J/m² too high on average, and their differences hardly beat predicting none (1.15 against 1.26 J/m²). The work functions of 41 faces, nearly all of elements, were 0.31 eV off, and 0.11 eV too low on average. Works between other compounds, and the distance, are unchecked. About a fifth of the library was added after this comparison: most of its magnets, ordered alloys and semimetals, every crystal of over 24 atoms, and those with Pr, Nd or a noble gas.", "properties": {"work of separation": {"bar": "missed, with an error in a change of 1.18 J/m², against a bar of 0.45 and 1.44 for predicting no change", "least_change_taken_as_resolved": "1.45 J/m²"}, "contact potential": {"bar": "missed, with an error in a change of 0.41 eV, against a bar of 0.30 and 0.82 for predicting no change", "least_change_taken_as_resolved": "0.45 eV"}}}, "warnings": ["Nothing tests how far the two crystals would react in time, or whether this interface could be grown. Other faces, endings or oxygen contents can give very different values."], "caution": "Some of these results are doubtful; see the notes after them.", "substrate": {"formula": "Os", "space_group": "P6_3/mmc", "lattice_lengths_A": [2.728, 2.728, 4.315], "face": "(10-10)", "cells_in_the_ending": 1, "outer_planes_before_relaxing": "Os, Os at 0.8 Å, Os at 2.4 Å", "bare_work_function_eV": 5.22}, "film": {"formula": "AuZn", "space_group": "Pm-3m", "lattice_lengths_A": [3.14, 3.14, 3.14], "face": "(100)", "cells_in_the_ending": 1, "outer_planes_before_relaxing": "Zn, Au at 1.6 Å", "on_the_relaxed_bare_face": "each element's outermost atom lies at a depth of 0.0 Å for Zn and 0.2 Å for Au", "note": "The lattice lengths are the unstrained crystal's, and the bare levels the strained film's.", "bare_work_function_eV": 4.54}, "fit": "6 cells of AuZn(100) on 5 of Os(10-10), with [012] along [2-423], in 58.9 Å² and 98 atoms; the film is strained by +2.4% and −2.9% in the plane and +0.9% along its normal", "values": {"work_of_separation_J_per_m2": 3.86, "shortest_distance_across_A": 2.6, "contact_potential_eV": -0.67}, "standard_errors": {}, "definitions": {"work_of_separation_J_per_m2": "The energy to part the interface into two relaxed slabs, with the film still strained.", "shortest_distance_across_A": "The shortest distance between an atom of the substrate and one of the film.", "contact_potential_eV": "The film's work function less the substrate's, on the bare faces that join."}, "search": ["the learned potential PET-MAD, with D3's dispersion, relaxed 32 placings of 2 pairs of endings, and has a work of separation of 3.74 J/m² for this one", "Os ends, before relaxing and in one cell of its face, in Os, Os at 0.8 Å, Os at 2.4 Å", "AuZn ends, before relaxing and in one cell of its face, in Zn, Au at 1.6 Å"], "other_endings": ["in the same DFT with AuZn ending in Au, Zn at 1.6 Å, which ranks 0.60 J/m² behind: contact potential −0.24 eV and work of separation 3.39 J/m², with a bare work function of 4.98 eV for AuZn and Au–Os nearest across (its joined cell's furthest atom, of Zn, moved 1.29 Å; less sure, for a rearranged joined cell and a slab that may have changed form)"], "bonding": "shortest distance across 2.60 Å (Zn–Os, the film's atom first); contacts within 1.17 times their covalent radii and 0.7 Å of both atoms' shortest: Zn–Os 34.0 per nm² at 2.60–2.93 Å, Au–Os 10.2 per nm² at 2.84–3.09 Å", "structure": {"cell_A": [[-5.457, 4.315, 0.0], [-2.728, -8.63, 0.0], [0.0, 0.0, 36.0]], "symbols": "Os Os Os Os Os Os Os Os Os Os Os Os Os Os Os Os Os Os Os Os Os Os Os Os Os Os Os Os Os Os Os Os Os Os Os Os Os Os Os Os Os Os Os Os Os Os Os Os Os Os Au Zn Au Zn Au Zn Au Zn Au Zn Au Zn Au Zn Au Zn Au Zn Au Zn Au Zn Au Zn Au Zn Au Zn Au Zn Au Zn Au Zn Au Zn Au Zn Au Zn Au Zn Au Zn Au Zn Au Zn", "substrate_atoms": 50, "positions_from_the_learned_potential_A": [[-2.72, -1.08, 6.54], [-4.09, -3.24, 7.2], [-4.09, -1.08, 8.76], [-5.46, -3.24, 9.55], [-2.73, -1.08, 11.15], [-4.09, -3.24, 11.93], [-4.09, -1.08, 13.52], [-5.46, -3.23, 14.31], [-2.74, -1.08, 15.84], [-4.1, -3.27, 16.67], [-5.45, -5.39, 6.54], [-4.09, 1.08, 7.2], [-6.82, -5.39, 8.76], [-5.46, 1.08, 9.55], [-5.46, -5.39, 11.15], [-4.1, 1.08, 11.93], [-4.1, 3.24, 13.51], [-5.45, 1.07, 14.32], [-5.48, -5.39, 15.85], [-4.07, 1.09, 16.62], [-5.45, 3.24, 6.54], [-1.36, -3.24, 7.2], [-1.36, -1.08, 8.76], [-2.73, -3.24, 9.55], [-5.46, 3.24, 11.15], [-1.36, -3.24, 11.93], [-1.36, -1.09, 13.53], [-2.73, -3.23, 14.3], [-5.43, 3.24, 15.85], [-1.36, -3.22, 16.64], [-2.72, -5.39, 6.54], [-4.09, -7.55, 7.2], [-4.09, -5.39, 8.76], [-2.73, 1.08, 9.55], [-2.73, -5.39, 11.15], [-1.36, 1.08, 11.93], [-4.1, -5.39, 13.52], [-2.72, 1.08, 14.29], [-2.73, -5.39, 15.84], [-4.09, -7.53, 16.61], [-5.45, -1.08, 6.54], [-6.82, -3.24, 7.2], [-6.82, -1.08, 8.76], [-2.73, -7.55, 9.55], [-5.46, -1.08, 11.15], [-6.82, -3.23, 11.93], [-6.82, -1.08, 13.53], [-2.73, -7.55, 14.3], [-5.45, -1.08, 15.85], [-6.83, -3.26, 16.63], [-5.57, -0.57, 29.46], [-2.15, -4.17, 28.04], [-5.56, -0.56, 26.37], [-2.15, -4.16, 24.82], [-5.6, -0.66, 23.25], [-2.07, -3.93, 21.7], [-5.54, -0.88, 20.38], [-6.88, -1.05, 18.15], [-6.93, -4.89, 29.46], [-0.79, 0.15, 28.04], [-6.92, -4.88, 26.37], [-0.78, 0.15, 24.82], [-6.94, -4.96, 23.22], [-1.1, 0.85, 21.44], [-6.61, -5.24, 20.18], [-1.34, -1.0, 18.15], [-2.84, -6.33, 29.46], [-4.88, -5.6, 28.04], [-2.83, -6.32, 26.37], [-4.88, -5.6, 24.82], [-2.86, -6.18, 23.18], [-4.19, -5.09, 20.98], [-2.7, -7.43, 19.14], [-4.4, -5.48, 18.28], [-4.2, -3.45, 29.46], [-6.25, -2.73, 28.04], [-4.19, -3.44, 26.37], [-6.24, -2.72, 24.82], [-4.32, -3.5, 23.16], [-6.5, -2.96, 21.57], [-2.84, -3.46, 19.22], [-5.49, -3.19, 18.98], [-1.48, -2.01, 29.46], [-3.52, -1.29, 28.04], [-1.47, -2.0, 26.37], [-3.51, -1.29, 24.82], [-1.41, -1.98, 23.38], [-3.45, -1.29, 21.81], [-1.21, -1.58, 20.62], [-4.06, -1.12, 18.2], [-2.84, 0.86, 29.46], [-4.88, 1.59, 28.04], [-2.83, 0.87, 26.37], [-4.88, 1.59, 24.82], [-2.8, 0.89, 23.37], [-4.64, 1.37, 21.63], [-2.82, 0.89, 19.36], [-5.36, 1.31, 18.86]], "relaxed_positions_A": [[-2.72, -1.08, 6.54], [-4.09, -3.24, 7.2], [-4.09, -1.08, 8.76], [-5.46, -3.24, 9.55], [-2.73, -1.08, 11.15], [-4.09, -3.24, 11.93], [-4.09, -1.08, 13.54], [-5.46, -3.24, 14.31], [-2.74, -1.09, 15.84], [-4.1, -3.28, 16.64], [-5.45, -5.39, 6.54], [-4.09, 1.08, 7.2], [-6.82, -5.39, 8.76], [-5.46, 1.08, 9.55], [-5.46, -5.39, 11.15], [-4.09, 1.08, 11.93], [-4.09, 3.23, 13.53], [-5.45, 1.08, 14.32], [-5.48, -5.39, 15.84], [-4.07, 1.07, 16.61], [-5.45, 3.24, 6.54], [-1.36, -3.24, 7.2], [-1.36, -1.08, 8.76], [-2.73, -3.24, 9.55], [-5.46, 3.24, 11.15], [-1.36, -3.24, 11.93], [-1.36, -1.09, 13.54], [-2.73, -3.24, 14.31], [-5.43, 3.23, 15.85], [-1.35, -3.21, 16.62], [-2.72, -5.39, 6.54], [-4.09, -7.55, 7.2], [-4.09, -5.39, 8.76], [-2.73, 1.08, 9.55], [-2.73, -5.39, 11.15], [-1.36, 1.08, 11.94], [-4.09, -5.39, 13.54], [-2.72, 1.08, 14.3], [-2.72, -5.39, 15.84], [-4.09, -7.54, 16.58], [-5.45, -1.08, 6.54], [-6.82, -3.24, 7.2], [-6.82, -1.08, 8.76], [-2.73, -7.55, 9.55], [-5.46, -1.08, 11.15], [-6.82, -3.23, 11.93], [-6.82, -1.08, 13.55], [-2.73, -7.55, 14.31], [-5.45, -1.08, 15.84], [-6.84, -3.25, 16.6], [-5.58, -0.56, 29.43], [-2.16, -4.15, 28.01], [-5.57, -0.55, 26.34], [-2.16, -4.15, 24.79], [-5.6, -0.67, 23.24], [-2.06, -3.88, 21.7], [-5.56, -0.88, 20.37], [-6.86, -1.06, 18.14], [-6.94, -4.87, 29.43], [-0.8, 0.17, 28.01], [-6.93, -4.86, 26.34], [-0.79, 0.17, 24.79], [-6.94, -4.96, 23.2], [-1.16, 0.9, 21.4], [-6.58, -5.27, 20.18], [-1.33, -1.0, 18.12], [-2.85, -6.31, 29.43], [-4.89, -5.59, 28.01], [-2.84, -6.3, 26.34], [-4.89, -5.58, 24.79], [-2.88, -6.14, 23.14], [-4.14, -5.06, 20.9], [-2.69, -7.46, 19.12], [-4.38, -5.49, 18.24], [-4.21, -3.43, 29.43], [-6.26, -2.71, 28.01], [-4.2, -3.42, 26.34], [-6.25, -2.71, 24.79], [-4.37, -3.49, 23.1], [-6.58, -2.98, 21.52], [-2.8, -3.46, 19.2], [-5.48, -3.21, 18.95], [-1.49, -1.99, 29.43], [-3.53, -1.27, 28.01], [-1.48, -1.98, 26.34], [-3.52, -1.27, 24.79], [-1.41, -1.93, 23.35], [-3.44, -1.26, 21.77], [-1.18, -1.53, 20.6], [-4.06, -1.13, 18.19], [-2.85, 0.88, 29.43], [-4.89, 1.6, 28.01], [-2.84, 0.89, 26.34], [-4.89, 1.61, 24.79], [-2.81, 0.9, 23.36], [-4.65, 1.35, 21.62], [-2.82, 0.9, 19.3], [-5.37, 1.3, 18.85]], "largest_force_eV_per_A": 0.02}, "notes_on_the_results": {"warnings": ["The joined cell has rearranged, moving an atom of Au in AuZn by 1.6 Å, and another search could end elsewhere.", "Alone, the slab of AuZn has rearranged, moving an atom of Au by 2.2 Å. Its bare levels are that slab's, and the work is measured against it.", "In the joined cell, through much of the slab of AuZn, some distances between neighbours have changed by about 0.4 Å beyond any strain, so it may no longer have the structure that is named."]}, "run_times": ["structure search with the learned potential PET-MAD and D3 (98 atoms): 293 s on 16 vCPUs (AMD EPYC).", "r²SCAN+rVV10 relaxation of a slab in our DFT code, 5 runs (48 to 98 atoms): 42 to 509 s each on 16 vCPUs (AMD EPYC).", "r²SCAN+rVV10 single point of a slab in our DFT code, 5 runs (48 to 98 atoms): 61 to 297 s each on 16 vCPUs (AMD EPYC, Intel Xeon)."]}